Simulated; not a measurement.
{"formula": "CeOBr", "space_group": "P4/nmm", "property": "band gap and magnetic moments under pressure", "method": {"name": "r²SCAN+rVV10, from cells of slightly less and more volume with the shape and atoms relaxed, at 0 K", "program": "dft", "known_error": "In our tests of r²SCAN on nine mostly stiff crystals without moments, the gap's dE/d ln V was on average 1.0 eV from the measured one and its dE/dP 7 meV per GPa, though a soft crystal's error per GPa can be many times that, and those tests say nothing of a magnet's slopes."}, "notes": ["The remaining notes are on the crystal's structure and ground state.", "r²SCAN leaves the 4f electron of trivalent Ce at the Fermi level, which can make an insulator a metal. A partly filled 4f shell has several states in r²SCAN, and a calculation can end in one that is up to 0.1 eV per atom above the lowest.", "Beside the open 4f shell of trivalent Ce, Eu or Yb, the gap in r²SCAN+rVV10 usually opens at the 4f levels, and was 4 to 8 times too narrow in our tests on five oxides.", "r²SCAN+rVV10 can choose the wrong magnetic order, or give one to a crystal that really has none."], "caution": "Some of these results are doubtful; see the notes after them.", "structure": {"origin_choice": 2, "cell": {"a": 4.093, "c": 7.401}, "sites": [["Ce", "2c", 0.25, 0.25, 0.16], ["O", "2a", 0.75, 0.25, 0], ["Br", "2c", 0.25, 0.25, 0.6392]], "relaxed_in": "r²SCAN+rVV10", "starting_structure": "a calculated one from the Materials Project"}, "values": {"gap_slope_with_pressure_meV_per_GPa": -42.1, "gap_slope_with_log_volume_eV": 1.92, "least_direct_gap_slope_with_log_volume_eV": 1.91, "log_moment_slope_with_log_volume": 0.02, "hydrostatic_bulk_modulus_GPa": 45.6}, "ground_state": {"method": "r²SCAN+rVV10", "program": "dft", "energy_above_hull_meV_per_atom": 0, "band_gap_eV": 0.47, "magnetic_order": "ferromagnetic", "kind_of_order_is_decided_in_this_method": false}, "notes_on_the_results": {"notes": ["With 2% less and more volume (steps of 0.02 in ln V), and the shape and atoms relaxed, in the same magnetic order, the pressure changes by +1.08 and −0.74 GPa, which is a bulk modulus of 45.6 GPa. Each 1% of volume changes a by 0.03% and c by 0.94%.", "The r²SCAN+rVV10 gap changes by −41 meV when squeezed and by +35 meV when stretched, so dE/d ln V is 1.92 eV and dE/dP is −42.1 meV per GPa.", "The gap stays direct, so the least direct gap has nearly the same slope.", "The integral of the spin density's size, which is 0.36 μB per atom, changes by −0.04% when squeezed and by +0.02% when stretched, so d ln m/d ln V is 0.02. The net moment doesn't change.", "Its elastic constants didn't settle whether the structure is mechanically stable, and these results are for it with its symmetry kept.", "The remaining notes are on the crystal's structure and ground state.", "The crystal's strongest bonds, judged by their lengths, formed layers before its relaxation, and now form a three-dimensional network.", "Learned potentials relaxed some other structures of this formula and put them higher, and DFT didn't calculate them, so one may still be lower.", "A distortion to a lower symmetry strains the crystal by up to 0.2% and shifts atoms by up to 0.02 Å, which is averaged out in the structure that is given."]}, "run_times": {"this_property": ["r²SCAN+rVV10 relaxation in a fixed cell, 8 runs (12 atoms, 160 k-points, spin-polarised): from 86 s (3 steps) to 2.3 min (5 steps) on 16 vCPUs (Intel Xeon), summing to 14 min.", "r²SCAN+rVV10 single point, 3 runs (6 atoms, spin-polarised): from 87 s to 93 s (both of those: 294 k-points) on 4 vCPUs (Intel Xeon), summing to 4.5 min.", "r²SCAN+rVV10 single point with band energies, 3 runs (6 atoms, bands at 67 k-points, spin-polarised): from 29 s (294 k-points) to 36 s (300 k-points) on 16 vCPUs (Intel Xeon), summing to 96 s.", "Together these used 4.5 vCPU-hours."]}}